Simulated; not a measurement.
{"formula": "PtAs2", "space_group": "Pa-3", "property": "relaxed structure and ground state", "method": {"name": "r²SCAN+rVV10", "program": "dft", "spin_orbit_shift_from": {"band gap": "r²SCAN+rVV10+SOC", "formation energy": "r²SCAN+rVV10+SOC"}, "in_general": "The crystal is relaxed with density functional theory in a plane-wave PAW code, using r²SCAN+rVV10, with spin. That is r²SCAN, a meta-GGA functional, with the nonlocal rVV10 term for dispersion forces. DFT starts from a learned potential's guess (PET-MAD or PET-OMat) where that lies near the starting structure, and from the starting structure too where the guess goes far. A few collinear magnetic orders are tried wherever a moment survives, and the relaxation keeps the starting symmetry unless such an order lowers it. All this is at 0 K, for perfectly ordered crystals, without zero-point energy, spin–orbit coupling or a Hubbard U."}, "structure": {"cell": {"a": 5.99}, "sites": [["Pt", "4a", 0, 0, 0], ["As", "8c", 0.3838, 0.3838, 0.3838]], "relaxed_in": "r²SCAN+rVV10", "starting_structure": "a measured one from the Crystallography Open Database", "before_relaxation": {"space_group": "Pa-3", "cell": {"a": 5.967}, "sites": [["Pt", "4a", 0, 0, 0], ["As", "8c", 0.383, 0.383, 0.383]]}}, "values": {"volume_Å3_per_atom": 17.91, "density_g_per_cm3": 10.66, "formation_energy_eV_per_atom": -0.599, "cohesive_energy_eV_per_atom": 4.68, "band_gap_eV": 0.41, "least_direct_gap_eV": 1.19, "formation_energy_with_spin_orbit_eV_per_atom": -0.593, "band_gap_with_spin_orbit_eV": 0.43, "magnetic_order": "none"}, "measured": ["Measured at an unlisted temperature: a = 5.967 Å (Stassen and Heyding, Canadian Journal of Chemistry, 1968; COD 9012408). The relaxed volume is 1.2% larger. In the measured cell, the relaxed fractional coordinates put every atom within 0.01 Å of its measured place."], "notes_on_the_results": {"notes": ["Relaxed PtAs₂: space group Pa-3, 12 atoms in the primitive cell, 17.91 Å³ per atom, 10.66 g/cm³", "Neighbours: Pt has 6 As at 2.50 Å [PtAs₆ octahedron, angles 86 to 94°]. As has 1 As at 2.41 Å and 3 Pt at 2.50 Å.", "Formation energy: −0.599 eV per atom, from fcc Pt (space group Fm-3m) and grey As (space group R-3m).", "Magnetism: no moments survive from a start with parallel spins.", "Band gap (r²SCAN+rVV10): 0.41 eV, indirect, from a point near k = (0.39, 0, 0.36) to R. The least direct gap is 1.19 eV, at R. Here k is in the reciprocal axes of the conventional cell.", "Band gap in r²SCAN+rVV10, with spin–orbit coupling: 0.43 eV, against 0.41 eV without it. With it the least direct gap is 1.12 eV.", "In r²SCAN+rVV10 the coupling raises the formation energy by 0.006 eV per atom, to −0.593."]}, "run_times": {"this_calculation": ["r²SCAN+rVV10 single point, 4 runs (12 atoms): from 11 s (54 k-points) to 22 s (54 k-points, spin-polarised) on 4 vCPUs, summing to 58 s.", "r²SCAN+rVV10 relaxation (12 atoms, 5×5×5 k-mesh, 5 steps): 11 s on 16 vCPUs (Intel Xeon).", "r²SCAN+rVV10 single point with band energies, 2 runs (12 atoms, 108 k-points): 9 s (bands at 66 k-points) and 9 s (bands at 89 k-points) on 16 vCPUs (Intel Xeon).", "r²SCAN+rVV10 single point with band energies (12 atoms, 108 k-points, bands at 36 k-points): 30 s on 4 vCPUs (AMD EPYC).", "r²SCAN+rVV10+SOC single point with band energies, 2 runs (12 atoms, 54 k-points, bands at 10 k-points): 21 to 23 s each on 16 vCPUs (AMD EPYC).", "Together these used 25 vCPU-minutes."]}}